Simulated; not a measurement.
{"formula": "Hf6PdSb2", "space_group": "P-62m", "property": "plasma frequency and Fermi velocity", "method": {"name": "r²SCAN", "program": "The DFT code and BoltzTraP2 26.3.1", "known_error": "In our tests on 28 metals, its plasma frequencies missed the measured ones by 13% in the median and were mostly too high, most of all in the magnets Fe and FeSn, at 1.7 and 2.6 times the measured."}, "notes": ["BoltzTraP2 interpolated the bands from 120 irreducible k-points. The sums over the Fermi surface are at 300 K, without spin–orbit coupling. The plasma frequency is Drude's, unscreened. All electrons are taken to have one mean free path λ, which isn't calculated. Correlations that make electrons heavier are left out."], "caution": "Some of these results are doubtful; see the notes after them.", "structure": {"cell": {"a": 7.763, "c": 3.64}, "sites": [["Hf", "3f", 0.4029, 0, 0], ["Hf", "3g", 0.7489, 0, 0.5], ["Pd", "1a", 0, 0, 0], ["Sb", "2d", "1/3", "2/3", 0.5]], "relaxed_in": "r²SCAN", "starting_structure": "a calculated one from the Alexandria database"}, "values": {"plasma_frequency_eV": 3.41, "rms_fermi_velocity_1e5_m_per_s": 4.26, "resistivity_times_mean_free_path_1e-16_ohm_m2": 18.5, "lowest_plasma_frequency_eV": 1.48, "highest_plasma_frequency_eV": 5.51, "resistivity_times_mean_free_path_along_best_axis_1e-16_ohm_m2": 7.15, "resistivity_times_mean_free_path_along_worst_axis_1e-16_ohm_m2": 90.1}, "ground_state": {"method": "r²SCAN", "program": "dft", "energy_above_hull_meV_per_atom": 0, "magnetic_order": "none"}, "notes_on_the_results": {"notes": ["The plasma frequency is 1.48 eV in the ab plane and 5.51 along c, with a root mean square of 3.41. On their own k-mesh, these sums have 0.52 states per eV and atom at the Fermi level.", "The resistivity times λ is 90.1 × 10⁻¹⁶ Ω m² in the ab plane and 7.15 along c, with a harmonic mean of 18.5.", "Its free electrons move almost only along one direction. Such a metal often opens a gap by a Peierls distortion, which needs a larger cell or less symmetry than the relaxation allows."]}, "run_times": {"this_property": ["r²SCAN single point with band energies (9 atoms, 275 k-points, bands at 49 k-points): 36 s on 4 vCPUs (AMD EPYC).", "r²SCAN single point with band energies, 2 runs (9 atoms, 275 k-points): 26 s (bands at 120 k-points) and 36 s (bands at 320 k-points) on 16 vCPUs (AMD EPYC).", "BoltzTraP2, band interpolation and Boltzmann transport, 2 runs (9 atoms): 3 s (9 bands, 120 irreducible k-points) and 4 s (8 bands, 49 irreducible k-points) on 4 vCPUs (AMD EPYC).", "Together these used 19 vCPU-minutes."]}}